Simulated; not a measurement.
{"formula": "K2UZr2S6", "space_group": "C2/m", "property": "magnetic ground state among collinear orders", "method": {"name": "r²SCAN+rVV10", "program": "dft", "known_error": "On compounds of Ce, Yb and the actinides in our tests, it told rightly whether a magnet has a net moment or is an antiferromagnet in 29 of 41, and gave moments to 30 of 43 that have no magnetic order. Its competing phases and elements may have used any of our builds. Put on one zero, their energies agreed within 0.13 meV per atom in nine of ten, but about one magnetic run in fifty ended in another state."}, "notes": ["The moments are spins alone, and a site's is that within a sphere whose radius is about 0.4 of its atom's shortest bond.", "The values with spin–orbit coupling rest on a further run, with no atom moved and the spins started along c. All the others leave it out. A small change in an actinide's spin doesn't show that the coupling matters little.", "A partly filled 5f shell has several states in r²SCAN, and a calculation can end in one that is up to 0.1 eV per atom above the lowest, with another gap and another ranking of the magnetic orders. In our tests, r²SCAN's volumes for metals with moments on uranium ran from 4% too small to 7% too large.", "The moments on uranium are the spins alone, without the orbital moment, which opposes the spin and is usually as large or larger. The real moments on uranium, and their order, may be quite different, and in many such metals they vanish.", "DFT can miss strong correlation in the 5f bands of uranium, so the real states at the Fermi level may be quite different.", "r²SCAN+rVV10 can give a metal moments that are too large, or that the real one lacks, and can choose the wrong order."], "caution": "Some of these results are doubtful; see the notes after them.", "structure": {"cell": {"a": 6.53, "b": 11.44, "c": 7.802, "beta": 106.01}, "sites": [["K", "4g", 0, 0.1634, 0], ["U", "2c", 0, 0, 0.5], ["Zr", "4h", 0, 0.3331, 0.5], ["S", "4i", 0.2871, 0, 0.2993], ["S", "8j", 0.2394, 0.1748, 0.7002]], "relaxed_in": "r²SCAN+rVV10", "starting_structure": "a calculated one from the Alexandria database"}, "values": {"magnetic_order": "antiferromagnetic", "kind_of_order_is_decided_in_this_method": false, "net_moment_μB_per_formula_unit": 0.0, "site_moments_μB": {"U": [2.23, -2.23], "Zr": [0.06, -0.06]}, "with_spin_orbit": {"sizes_of_spin_moments_μB": {"U": 2.08}}, "without_it_on_the_same_k_points": {"sizes_of_spin_moments_μB": {"U": 2.23}}, "list_of_orders": [{"order": "spins opposed in all of the U–U pairs at 6.55 Å, half at 6.59 Å and none at 7.80 Å", "energy_meV_per_magnetic_atom": -3.8}, {"order": "spins opposed in all of the U–U pairs at 6.55 Å, half at 6.59 Å and all at 7.80 Å", "energy_meV_per_magnetic_atom": -3.0}, {"order": "the ground state's order (spins opposed in none of the U–U pairs at 6.55 Å, all at 6.59 Å and all at 7.80 Å)", "energy_meV_per_magnetic_atom": -1.8}, {"order": "spins opposed in none of the U–U pairs at 6.55 Å, all at 6.59 Å and none at 7.80 Å", "energy_meV_per_magnetic_atom": -1.4}, {"order": "parallel spins", "energy_meV_per_magnetic_atom": 0}]}, "ground_state": {"method": "r²SCAN+rVV10", "program": "dft", "energy_above_hull_meV_per_atom": 28}, "notes_on_the_results": {"notes": ["By their coarse meshes of k-points, the list's energies can be several meV off.", "The magnetic order is undecided, since the lowest states are too close to rank with confidence. One of them has a net moment of 3.5 μB per formula unit, and the values are for another. Spins are parallel out to 6.53 Å, and opposed in all of the U–U pairs at 6.59 Å and in all at 7.80 Å. With its spins parallel, the net moment is 3.45 μB per formula unit, which counts the spin outside the spheres too.", "This is the lowest state found from seven collinear starts. The list's distances and energies, per U, are from rougher runs with fewer k-points, on the structure relaxed from parallel spins. With the two compared states relaxed and with the full k-points, this state lies 2.4 meV per U below parallel spins. The order that is lowest in the list ends 0.7 meV per U above this one. The list leaves out further states, from +1.1 up."]}}